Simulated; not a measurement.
{"formula": "La7Pt3", "space_group": "P6_3mc", "property": "plasma frequency and Fermi velocity", "method": {"name": "r²SCAN", "program": "The DFT code and BoltzTraP2 26.3.1", "known_error": "In our tests on 28 metals, its plasma frequencies missed the measured ones by 13% in the median and were mostly too high, most of all in the magnets Fe and FeSn, at 1.7 and 2.6 times the measured."}, "notes": ["BoltzTraP2 interpolated the bands from 231 irreducible k-points. The sums over the Fermi surface are at 300 K, without spin–orbit coupling. The plasma frequency is Drude's, unscreened. All electrons are taken to have one mean free path λ, which isn't calculated. Correlations that make electrons heavier are left out."], "structure": {"cell": {"a": 10.347, "c": 6.618}, "sites": [["La", "2b", "1/3", "2/3", 0], ["La", "6c", 0.1265, 0.8735, 0.2189], ["La", "6c", 0.4636, 0.5364, 0.5283], ["Pt", "6c", 0.1883, 0.8117, 0.769]], "relaxed_in": "r²SCAN", "starting_structure": "a calculated one from the Materials Project"}, "values": {"plasma_frequency_eV": 1.76, "rms_fermi_velocity_1e5_m_per_s": 2.01, "resistivity_times_mean_free_path_1e-16_ohm_m2": 34.4, "lowest_plasma_frequency_eV": 1.62, "highest_plasma_frequency_eV": 2.02, "resistivity_times_mean_free_path_along_best_axis_1e-16_ohm_m2": 26.9, "resistivity_times_mean_free_path_along_worst_axis_1e-16_ohm_m2": 40.0}, "ground_state": {"method": "r²SCAN", "program": "dft", "energy_above_hull_meV_per_atom": 0, "magnetic_order": "none"}, "notes_on_the_results": {"notes": ["The plasma frequency is 1.62 eV in the ab plane and 2.02 along c, with a root mean square of 1.76.", "The resistivity times λ is 40.0 × 10⁻¹⁶ Ω m² in the ab plane and 26.9 along c, with a harmonic mean of 34.4."]}, "run_times": {"this_property": ["r²SCAN single point with band energies, 7 runs (20 atoms, 96 k-points): from 32 s (bands at 20 k-points) to 3.0 min (bands at 320 k-points) on 16 vCPUs (AMD EPYC), summing to 13 min.", "BoltzTraP2, band interpolation and Boltzmann transport, 4 runs (20 atoms): from 2 s (15 bands, 20 irreducible k-points) to 3 s (16 bands, 231 irreducible k-points) on 4 vCPUs (Intel Xeon), summing to 9 s.", "Together these used 3.5 vCPU-hours."]}}